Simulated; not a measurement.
{"formula": "RbNpI2Br6", "space_group": "P-1", "property": "Mössbauer parameters", "of": {"nucleus": "237Np"}, "method": {"name": "r²SCAN+rVV10", "program": "dft", "known_error": "In our tests its isomer shifts missed 6 measured ones by 6 mm/s on average, of a range of 92."}, "notes": ["The parameters are for atoms at rest. They are calculated with harder PAW data than usual. Velocities are for the γ ray of 59.54 keV. The coupling is eQVzz, for the ground level's tabulated quadrupole moment Q of +3886 mb (Stone, IAEA, INDC(NDS)-0833, 2021).", "The isomer shift is against NpAl₂, from the density at the nucleus by a straight line that is fitted to the measured shifts of 6 sites. So few sites, of which only one is in a metal, make the known error itself unsure. The one of Np(VI) was missed by 16 mm/s when it was left out of the fit. We haven't compared this nucleus's calculated couplings with measured ones.", "Spin–orbit coupling is left out, which can move the gradients at and beside Np and I. In our tests it moved some heavy elements' by next to nothing, and Bi's in Bi₂Se₃ by over half.", "The gradients are those of the magnetic state, whose order, uneven filling of the orbitals or slight distortion can give a site a gradient or an asymmetry that the structure's symmetry forbids.", "The remaining notes are on the crystal's structure and ground state.", "A partly filled 5f shell has several states in r²SCAN, and a calculation can end in one that is up to 0.1 eV per atom above the lowest, with another gap and another ranking of the magnetic orders.", "The ground state's moments on neptunium are the spins alone, without the orbital moments that spin–orbit coupling brings. The real moments on neptunium, and their order, may be quite different, or they may vanish.", "r²SCAN puts the filled 5f levels of neptunium too high and the empty ones too low, so the real gap may be much wider than r²SCAN's, as it was by 1.5 to 2 eV in our tests of three dioxides.", "With spin–orbit coupling a gap in r²SCAN+rVV10 is usually too narrow, so it needn't be nearer the real one than the gap without.", "r²SCAN+rVV10 can choose the wrong magnetic order, or give one to a crystal that really has none."], "caution": "The crystal's structure or ground state is in some doubt; see the notes after the results.", "structure": {"cell": {"a": 6.821, "b": 7.465, "c": 8.751, "alpha": 68.83, "beta": 80.78, "gamma": 63.89}, "sites": [["Rb", "1a", 0, 0, 0], ["Np", "1f", 0.5, 0, 0.5], ["I", "2i", 0.1608, 0.5277, 0.8906], ["Br", "2i", 0.0765, 0.1639, 0.573], ["Br", "2i", 0.416, 0.9701, 0.2232], ["Br", "2i", 0.4455, 0.4038, 0.3351]], "relaxed_in": "r²SCAN+rVV10", "starting_structure": "a calculated one from the Alexandria database"}, "values": {"sites": {"Np": {"isomer_shift_mm_per_s": -18, "quadrupole_coupling_mm_per_s": null}}}, "ground_state": {"method": "r²SCAN+rVV10", "program": "dft", "energy_above_hull_meV_per_atom": 77, "magnetic_order": "antiferromagnetic", "kind_of_order_is_decided_in_this_method": false}, "notes_on_the_results": {"notes": ["At Np the calculation gives a quadrupole coupling eQVzz of −16.24 mm/s, from Vzz = −8.30 at 49° to its shortest bond (to Br) and η = 0.28, with Vzz in 10²¹ V/m².", "No quadrupole coupling is given as a value, since the f shell may be partly filled, and this calculation can't be relied on for which of its orbitals are filled.", "No hyperfine field is given, since at Np it usually comes mostly from the 5f electrons' orbital moment, which needs spin–orbit coupling.", "The remaining notes are on the crystal's structure and ground state.", "The crystal's relaxation moved far from the starting structure.", "The crystal's relaxation began in space group P1 with 10 atoms in the primitive cell, and ended within 0.03 Å of the higher symmetry of space group P-1.", "The magnetic order is undecided, since the lowest states are too close to rank with confidence.", "The gap depends on the order: in r²SCAN+rVV10 and on the same k-points, another state, with a net moment of 2.0 μB per formula unit, has a gap that is 0.10 eV narrower."]}, "run_times": {"this_property": ["r²SCAN+rVV10 single point with electric field gradients (20 atoms, 60 k-points, spin-polarised, 800 eV cutoff): 41 min on 16 vCPUs (Intel Xeon)."]}}